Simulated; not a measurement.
{"formula": "GaBO3", "space_group": "R-3c", "property": "relaxed structure and ground state", "method": {"name": "LAK", "program": "VASP 6.6.1", "in_general": "The crystal is relaxed with density functional theory in VASP, a plane-wave PAW code, using LAK, a meta-GGA functional, with spin. DFT starts from a learned potential's guess (PET-MAD or PET-OMat) where that lies near the starting structure, and from the starting structure too where the guess goes far. A few collinear magnetic orders are tried wherever a moment survives, and the relaxation keeps the starting symmetry unless such an order lowers it. All this is at 0 K, for perfectly ordered crystals, without zero-point energy, spin–orbit coupling, a Hubbard U or long-range dispersion forces. VASP gives the energies, forces and stresses, and our own optimiser moves the atoms and the cell, with the stress corrected for the finite cutoff."}, "structure": {"cell": {"a": 4.603, "c": 14.369}, "sites": [["Ga", "6b", 0, 0, 0], ["B", "6a", 0, 0, 0.25], ["O", "18e", 0.2994, 0, 0.25]], "relaxed_in": "LAK", "starting_structure": "a measured one from the Crystallography Open Database", "before_relaxation": {"space_group": "R-3c", "cell": {"a": 4.566, "c": 14.176}, "sites": [["Ga", "6b", 0, 0, 0], ["B", "6a", 0, 0, 0.25], ["O", "18e", 0.302, 0, 0.25]]}}, "values": {"volume_Å3_per_atom": 8.79, "density_g_per_cm3": 4.86, "formation_energy_eV_per_atom": -2.359, "band_gap_eV": 4.96, "least_direct_gap_eV": 4.96, "magnetic_order": "none"}, "measured": ["Measured at 100 K: a = 4.566 Å and c = 14.176 Å (Wang et al., Crystals, 2015; COD 1520321). The relaxed volume is 3.0% larger. In the measured cell, the relaxed fractional coordinates put every atom within 0.02 Å of its measured place."], "notes_on_the_results": {"notes": ["Relaxed GaBO₃: space group R-3c, 10 atoms in the primitive cell, 8.79 Å³ per atom, 4.86 g/cm³", "Neighbours: Ga has 6 O at 2.01 Å [GaO₆ octahedron]. B has 3 O at 1.38 Å. O has 1 B at 1.38 Å and 2 Ga at 2.01 Å. The shortest Ga–Ga distance is 3.58 Å.", "Formation energy: −2.359 eV per atom, from α-Ga (space group Cmce), α-rhombohedral B (space group R-3m) and O₂ molecules.", "Magnetism: no moments survive from a start with parallel spins.", "Band gap (LAK): 4.96 eV, direct, at Γ. The valence bands are as high at a point near k = (0.28, 0.28, 0), to within 0.01 eV. Here k is in the reciprocal axes of the conventional cell."]}, "run_times": {"this_calculation": ["VASP, LAK single point, 2 runs (10 atoms): 2.3 min (245 k-points) and 2.6 min (4×4×4 k-mesh, spin-polarised, light settings) on 4 vCPUs (AMD EPYC).", "The learned potential PET-OMat, finite-difference Hessian to precondition DFT's relaxation (10 atoms): 10 s on 4 vCPUs (AMD EPYC).", "VASP, LAK relaxation (10 atoms, 4×4×4 k-mesh, 3 steps): 4.0 min on 4 vCPUs (AMD EPYC).", "VASP, LAK single point with band energies (10 atoms, 100 k-points, bands at 105 k-points): 5.2 min on 4 vCPUs (AMD EPYC).", "Together these used 57 vCPU-minutes."]}}